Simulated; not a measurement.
{"formula": "BaZnP2O7", "space_group": "P-1", "property": "the electronic and static permittivities, Born charges and optical vibrations at Γ", "method": {"name": "the dielectric response, starting from the crystal as relaxed in HSE06", "program": "our DFT code", "run_in": "HSE06", "as_run": ["Our DFT code calculated the response to a field and the vibrations at Γ by perturbation theory in HSE06, for the relaxed crystal. The force constants come from a coarser k-mesh than usual, and are corrected by the change that r²SCAN shows between the two."], "by_quantity": ["birefringence: HSE06, of the electrons alone, at long wavelengths; in size", "refractive index: HSE06, of the electrons alone, at long wavelengths"], "in_general": "Perturbation theory gives the electronic permittivity and, except in most magnets, the Born charges. Where it can't take the ground state's functional, another stands in. Harmonic vibrations give the ions' part. Against measurements, r²SCAN's electronic permittivity was typically 5% off (HSE06's 2%), at worst 31% high or 66% low, and the top frequency 3%. Across 120 crystals, r²SCAN's static permittivity was typically 4% off below 20, and 21% above. Our DFT code gives the electrons' response and force constants. A repeat uses VASP. Our own scripts take slopes where runs give only forces or Berry phases, impose symmetry and sum rules, find the modes, and apply Gonze and Lee's formulas."}, "notes": ["Our DFT code calculated the response to a field and the vibrations at Γ by perturbation theory in HSE06, for the relaxed crystal. The force constants come from a coarser k-mesh than usual, and are corrected by the change that r²SCAN shows between the two."], "structure": {"cell": {"a": 5.328, "b": 7.506, "c": 7.604, "alpha": 102.76, "beta": 93.07, "gamma": 94.14}, "sites": [["Ba", "2i", 0.1991, 0.2809, 0.4348], ["Zn", "2i", 0.1997, 0.1103, 0.8939], ["P", "2i", 0.3003, 0.7681, 0.2824], ["P", "2i", 0.2955, 0.6941, 0.8968], ["O", "2i", 0.0759, 0.8857, 0.2955], ["O", "2i", 0.1158, 0.8483, 0.9035], ["O", "2i", 0.2112, 0.5326, 0.7484], ["O", "2i", 0.2697, 0.6329, 0.085], ["O", "2i", 0.2966, 0.651, 0.4195], ["O", "2i", 0.4305, 0.2309, 0.1052], ["O", "2i", 0.4496, 0.1164, 0.7038]], "relaxed_in": "HSE06", "starting_structure": "a measured one from the Crystallography Open Database"}, "values": {"electronic_permittivity": 2.71, "static_permittivity": 9.1, "refractive_index": 1.646, "birefringence": 0.052, "lowest_optical_vibration_at_Γ_in_cm⁻¹": 56, "highest_vibration_at_Γ_without_the_longitudinal_shift_in_cm⁻¹": 1237, "highest_vibration_at_Γ_with_the_longitudinal_shift_in_cm⁻¹": 1274}, "notes_on_the_results": {"notes": ["Electronic permittivity ε∞, with the ions held: principal values of 2.62, 2.73 and 2.79, with a mean of 2.71. Well below the gap and above the vibrations, the mean gives a refractive index of 1.646, and the birefringence is 0.052.", "Born charges in e, as means over directions, with their range over an element's sites: Ba +2.78, Zn +2.27, P +3.41 to +3.46, O −1.80 to −1.64.", "Static permittivity, with the ions free and the cell held: principal values of 7.30, 9.27 and 10.7, with a mean of 9.10. Of the 6.39 that the ions add to the mean, 1.22 comes from the vibration at 105 cm⁻¹ (kinetic energy 61% O, 15% Ba and 15% P), 1.03 from that at 132 cm⁻¹ (45% O, 35% Ba and 13% P) and 0.78 from that at 72 cm⁻¹ (48% Ba, 23% O and 23% Zn). The polar vibrations' mean frequency, weighted by what each adds and taken over inverse squares, is 116 cm⁻¹.", "Optical vibrations at Γ, without the longitudinal shift, run from 56 to 1237 cm⁻¹, and number 63. The lowest one's kinetic energy is 33% Ba, 33% Zn and 25% O, and the highest one's 57% O and 43% P. With the field that a long polar wave brings, the highest frequency in any direction is 1274 cm⁻¹."]}, "run_times": {"this_calculation": ["Our DFT code, HSE06 DFPT Γ-point phonons with their ground state (22 atoms, 18 k-points): 11 min on 16 vCPUs (AMD EPYC).", "Our DFT code, r²SCAN DFPT Γ-point phonons with their ground state, 2 runs (22 atoms): 19 s (18 k-points) and 52 s (36 k-points) on 16 vCPUs.", "Our DFT code, HSE06 single point (22 atoms, 12 k-points): 17 s on 16 vCPUs (Intel Xeon).", "Our DFT code, HSE06 DFPT permittivity and Born charges with their ground state (22 atoms, 12 k-points): 3.2 min on 16 vCPUs (AMD EPYC).", "Together these used 4.2 vCPU-hours."]}}